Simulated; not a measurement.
{"formula": "CoIn3", "space_group": "P4_2/mnm", "property": "surface energy and work function", "of": {"face": "(0 0 1)", "termination": "In, with CoIn at 1.71 Å beneath it as cut"}, "method": {"name": "r²SCAN on a slab", "program": "dft", "known_error": "In our r²SCAN tests, work functions were 0.2 eV too low on average and up to 0.7 (37 faces of 16 crystals), and five elements' mean surface energies within 21% of measurement; compounds' are untested."}, "notes": ["The slab has no spin, so any moment that Co would take up at the face is left out.", "The surface stress is rough: in our test on one face of a metal, it went from 0.8 to 1.9 N/m with the mesh and the thickness.", "The cut parts a slightly buckled plane of atoms, and a face that ends in the whole plane can have very different values.", "The cut breaks 17.3 In–In (3.16 Å) and 8.6 Co–In (2.61 Å) bonds per nm², for the two new faces together.", "The slab is bare and stoichiometric. A learned potential (PET-OMat) chose its cut and starting positions, from which r²SCAN relaxed it. A reconstruction may have been missed, and no other thickness was tried."], "caution": "The crystal's structure or ground state is in some doubt; see the notes after the results.", "values": {"surface_energy_J_per_m2": 0.99, "work_function_eV": 4.37, "tensile_surface_stress_averaged_over_directions_N_per_m": 0.2, "outer_atoms_move_out_from_slab_middle_A": {"In": -0.12}}, "structure": {"cell": {"a": 6.809, "c": 7.073}, "sites": [["Co", "4f", 0.1528, 0.1528, 0], ["In", "4c", 0, 0.5, 0], ["In", "8j", 0.3459, 0.3459, 0.258]], "relaxed_in": "r²SCAN", "starting_structure": "a measured one from the Crystallography Open Database", "slab": {"atoms": 32, "thickness_A": 14.1, "surface_cell": {"a": 6.81, "b": 6.81, "gamma": 90.0}}}, "ground_state": {"method": "r²SCAN", "program": "dft", "energy_above_hull_meV_per_atom": 0, "magnetic_order": "none"}, "notes_on_the_results": {"notes": ["The remaining notes are on the crystal's structure and ground state.", "Learned potentials relaxed some other structures of this formula and put them higher, and DFT didn't calculate them, so one may still be lower."]}, "run_times": {"this_property": ["The learned potential PET-OMat, first guess at the structure, which DFT may not use (16 atoms): 5 s on 4 vCPUs (AMD EPYC).", "The learned potential PET-OMat, screening and relaxations of candidate slabs, 3 runs (at most 112 atoms): from 69 s (1 face) to 3.8 min (13 faces) on 16 vCPUs, summing to 6.4 min.", "r²SCAN relaxation in a fixed cell, 5 runs (cell with vacuum): from 5.2 min (32 atoms, 36 k-points, 4 steps) to 26 min (64 atoms, 18 k-points, 7 steps) on 16 vCPUs (AMD EPYC), summing to 68 min.", "r²SCAN single point, 9 runs: from 14 s (16 atoms, 640 k-points) to 5.8 min (64 atoms, 32 k-points, cell with vacuum) on 16 vCPUs, summing to 21 min.", "Together these used 25 vCPU-hours.", "These runs were for 5 cuts of its faces together."]}}